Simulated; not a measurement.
{"step": "Al(iPr-amd)I* → Al(iPr-amd)* + I*", "abbreviations": {"iPr-amd": "N,N'-diisopropylacetamidinate, C8H17N2"}, "face": "θ-CuAl₂(101)", "about": "Part of a network of reactions for the thermal atomic layer deposition of CuAl2 on itself. The slab was cut from the crystal at rev-vdW-DF2's lattice (a = 6.044, c = 4.870 Å), and is 6.3 Å thick, with its lowest 42% of atoms held and Al and Cu outermost. In rev-vdW-DF2 its surface energy is 20% above that of the lowest face that was tried, (001), at chemical potentials midway between those of the film's equilibria with its two neighbouring solids. In rev-vdW-DF2's tests of this slab with Cl, CO and an adatom, a finer k-mesh than the energies' moved an energy of adsorption by up to 0.03 eV (2.5%), a wider cell (where the site was the same) by 0.01 eV (1.1%), and more held layers by 0.11 eV (10.4%), where the percentages are of those energies' mean size. By rev-vdW-DF2's static energies this ending would take up more Al even at the film's Al-poor limit, so a lone fragment here binds to a face that would probably be partly covered. The film is taken to be this form of the crystal, though it may grow in another, or be amorphous.", "method": "Plane-wave PAW DFT in our DFT code. rev-vdW-DF2 made the structures and vibrations, from starts that learned potentials proposed, and r²SCAN+rVV10, optB88-vdW and RPBE are single points on those structures. optB88-vdW is close kin to rev-vdW-DF2, so their agreement shows little, and RPBE has no dispersion, so it binds large fragments too weakly. A star marks what is adsorbed. Each fragment is alone in its cell on a clean face, where a film that grows is crowded and rough. Energies are electronic, with no zero-point energy unless they say so. The slab is Al64Cu32, with its lowest 40 atoms held, in a cell of 1.88 nm² by 25 Å, with a dipole correction. Its k-mesh is 2×2 shifted for structures and 2×2 shifted for energies, which are extrapolated from a Gaussian smearing of 0.2 eV. Each energy had a search for lower electronic states. rev-vdW-DF2's also tested for a magnet, and the other methods have spin only where it found one. Wavenumbers are with the slab held still, so by the reduced mass the stretch of a bond to one of its atoms is too low, by up to about half where that atom is much the lighter. Reactants and products are each at their lowest found, and apart, from runs that aren't among those timed here. Atoms count as bonded within 1.22 times the sum of their covalent radii plus 0.1 Å, and hollows of different stacking aren't told apart.", "search": "The learned potential PET-MAD began 18 scans and 40 guesses with the bonds half made, and refined the lowest, which it also tried at 24 other places. Another learned potential climbed from 32 copies of the lowest tops. DFT tried 3 of the lowest paths, and a lower one may exist. Moves between sites and conformers are taken to be faster than the step. One calculator jumped between all these structures, which is the likely cause of any warning on its trajectory's energy.", "known_errors": ["Against 15 barriers of small molecules on Ru, Rh, Ir and NiAl, derived from measurements (three are those of functionals that match molecular beams, one of them RPBE), the mean absolute error was 0.41 eV (46% of the mean size) in rev-vdW-DF2, 0.50 (55%) in r²SCAN+rVV10, 0.35 (39%) in optB88-vdW and 0.16 (18%) in RPBE. On average rev-vdW-DF2 put the 7 from the gas 0.56 eV (77%) too low, the 5 splittings on the surface 0.29 eV (31%) too low and the 3 recombinations 0.28 eV (22%) too high. In rev-vdW-DF2, 29 differences between them of over 0.2 eV (0.87 on average) were 58% off, and 86% had the right sign. So rev-vdW-DF2 missed our pass mark (0.2 eV and 25%, with differences under 50% off and 85% right in sign). RPBE met it. Trends between faces are barely tested. No measured case had a halogen, a precursor or a large ligand, or was on Mo or a silicide.", "In all 26 whole reactions that were checked against tabulated enthalpies (of metal halides, carbonyls and RuO₄), all four methods put the way from the gaseous precursor to the film too far uphill, by a mean 1.6 to 1.9 eV a molecule (47% to 57% of the mean size). Their spread doesn't show this error, and how it's shared among the steps is unknown.", "A random 162 steps were searched again on PET-MAD alone, about three times as hard and from another seed. In rev-vdW-DF2 its top was over 0.1 eV lower (about 14% of a typical barrier) in 24, and that much higher in 11. Only 10 of the lower ones were converged saddles that lead to the products, and those were at most 0.5 eV lower.", "As a test of the program alone, VASP made r²SCAN+rVV10 single points on the same structures for 1099 steps of smaller fragments without spin. Its barriers differed from our DFT code's by a mean 0.004 eV (0.6% of their mean size), and by at most 0.03."], "outcome": "The top is a saddle that was converged on DFT's forces, with a negative curvature along its mode. DFT relaxations from its two sides gave the structures before and after it. Those could stop at 0.05 eV/Å, so either may be a shelf and no true minimum.", "top_above_the_reactants_eV": {"rev-vdW-DF2": 0.08, "r²SCAN+rVV10": 0.05, "optB88-vdW": 0.09, "RPBE": -0.33, "range": "0.42 eV, 305% of their mean size (0.04 eV without RPBE)"}, "reaction_energy_eV": {"rev-vdW-DF2": 0.06, "r²SCAN+rVV10": 0.14, "optB88-vdW": 0.14, "RPBE": -0.45, "range": "0.59 eV, 299% of their mean size (0.08 eV without RPBE)", "signs": "differ, but only by RPBE's"}, "rates": {"about": "By transition-state theory, at kT/h over the highest in free energy of the top and the two sides, with no tunnelling, diffusion or count of equivalent paths. Where two fragments meet, a constant is per site, and is to be multiplied by both coverages. The adsorbate's atoms vibrate harmonically on a rigid slab, with imaginary modes and those under 50 cm⁻¹ raised to that, which understates the entropy of what is loosely bound.", "°C": [200, 300, 400], "forward": {"rev-vdW-DF2_zero_point_change_to_the_top_eV": -0.01, "rev-vdW-DF2_prefactor_over_the_top_at_300_°C_per_s": "5.4e+13", "log10_rate_constant_per_s": {"rev-vdW-DF2": [12.9, 13.1, 13.1], "r²SCAN+rVV10": [12.6, 12.9, 13.1], "optB88-vdW": [12.5, 12.9, 13.1], "RPBE": [13.0, 13.1, 13.1], "range": [0.5, 0.2, 0.0], "range_without_RPBE": [0.4, 0.2, 0.0]}}, "backward": {"rev-vdW-DF2_zero_point_change_to_the_top_eV": 0.0, "rev-vdW-DF2_prefactor_over_the_top_at_300_°C_per_s": "5.4e+12", "log10_rate_constant_per_s": {"rev-vdW-DF2": [12.5, 12.5, 12.5], "r²SCAN+rVV10": [13.0, 13.1, 13.1], "optB88-vdW": [13.0, 13.1, 13.1], "RPBE": [7.2, 8.1, 8.7], "range": [5.8, 5.0, 4.4], "range_without_RPBE": [0.5, 0.6, 0.6]}}}, "in_rev-vdW-DF2": {"apart": {"Al(iPr-amd)I*": "Al to 1 Al and 1 Cu; N to 1 Al", "Al(iPr-amd)*": "Al to 3 Al and 1 Cu", "I*": "I to 1 Al and 1 Cu"}, "along_the_path": {"before": {"eV_against_the_top_on_the_structures_mesh": -0.05, "parting_Al1–I29_Å": 2.8, "bonded": "Al to 1 Cu; I to 1 Al"}, "top": {"eV_against_the_top_on_the_structures_mesh": 0.0, "parting_Al1–I29_Å": 3.29, "bonded": "Al to 1 Al and 1 Cu; I to 1 Al"}, "after": {"eV_against_the_top_on_the_structures_mesh": -0.08, "parting_Al1–I29_Å": 4.21, "bonded": "Al to 1 Al and 1 Cu; I to 1 Al and 1 Cu"}}, "at_the_top": {"bonds_to_the_slab_Å": {"Al1–Cu(s)": [2.29], "Al1–Al(s)": [3.09], "I29–Al(s)": [2.65]}, "own_bonds_Å": {"Al1–C6": 2.34, "C2–C6": 1.5, "Al1–N7": 1.92, "C6–N7": 1.34, "N7–C8": 1.46, "C8–C10": 1.53, "C8–C14": 1.53, "Al1–N18": 1.93, "C6–N18": 1.34, "N18–C19": 1.46, "C19–C21": 1.53, "C19–C25": 1.53}, "bader_charge_e": 0.29, "bader_charges_e": {"Al1": 1.86, "C2": 0.02, "C6": 0.98, "N7": -1.38, "C8": 0.39, "C10": 0.02, "C14": 0.01, "N18": -1.37, "C19": 0.39, "C21": 0.02, "C25": 0.02, "I29": -0.67}, "work_function_eV": {"clean": 4.58, "with_it": 3.54}, "d_band_centre_of_the_bonded_atoms_when_clean_eV": -3.3, "largest_move_of_a_slab_atom_Å": 0.16, "wavenumbers_cm-1": "41i 20 24 29 41 49 58 58 71 76 96 107 115 121 165 170 212 233 237 263 268 274 292 386 404 426 436 454 512 562 563 613 814 822 870 899 899 912 923 927 1010 1013 1062 1109 1117 1130 1153 1160 1244 1295 1298 1321 1336 1348 1348 1351 1367 1368 1409 1422 1425 1426 1427 1431 1438 1439 1444 1447 1469 1487 2902 2916 2922 2924 2928 2935 2962 2988 2993 2997 2999 3008 3008 3015 3016 3022 3065", "structure_Å": "Al1 0.00 0.00 1.93; C2 -0.09 0.92 5.65; H3 0.27 1.95 5.75; H4 -1.10 0.86 6.07; H5 0.58 0.28 6.25; C6 -0.06 0.49 4.21; N7 1.05 0.50 3.46; C8 2.38 0.91 3.90; H9 2.33 1.13 4.98; C10 3.38 -0.22 3.67; H11 4.39 0.08 3.98; H12 3.09 -1.12 4.23; H13 3.42 -0.49 2.60; C14 2.80 2.19 3.17; H15 2.86 2.01 2.08; H16 3.79 2.53 3.50; H17 2.07 3.00 3.33; N18 -1.11 0.07 3.50; C19 -2.49 -0.02 3.98; H20 -2.47 -0.23 5.06; C21 -3.23 1.29 3.74; H22 -2.74 2.13 4.26; H23 -3.24 1.53 2.66; H24 -4.27 1.23 4.08; C25 -3.17 -1.20 3.29; H26 -3.19 -1.06 2.20; H27 -2.64 -2.15 3.50; H28 -4.21 -1.30 3.63; I29 0.47 -3.23 2.38; Cu(s) -0.13 -0.05 -0.36; Al(s) -0.21 2.41 0.02; Al(s) 0.33 -2.40 -0.13"}}, "notes": ["Whatever has over nine atoms other than H is in a wider cell than the rest. Each energy is taken against its own cell's clean slab.", "In r²SCAN+rVV10, optB88-vdW, RPBE the top lies below the reactants or the products, so the barrier is only the rise to the higher of those."], "run_times": ["a search for a fragment's poses with the learned potential PET-MAD (125 atoms): 1,533 s on 16 vCPUs (Intel Xeon).", "a search for a step's saddles with the learned potential PET-MAD (125 atoms): 1,837 s on 16 vCPUs (AMD EPYC).", "rev-vdW-DF2 search for a saddle and its ends in our DFT code, with the learned potential PET-MAD choosing the steps, 2 runs (125 atoms): 884 to 1,137 s each on 16 vCPUs (Intel Xeon).", "rev-vdW-DF2 relaxation of a slab in our DFT code (96 atoms): 142 s on 16 vCPUs (Intel Xeon).", "rev-vdW-DF2 single point on a slab in our DFT code, with a search for lower electronic states, 3 runs (96 to 125 atoms): 40 to 200 s each on 16 vCPUs (AMD EPYC, Intel Xeon).", "r²SCAN+rVV10 single point on a slab in our DFT code, with a search for lower electronic states, 2 runs (96 to 125 atoms): 136 to 251 s each on 16 vCPUs (Intel Xeon).", "optB88-vdW single point on a slab in our DFT code, with a search for lower electronic states, 2 runs (96 to 125 atoms): 31 to 38 s each on 16 vCPUs (AMD EPYC).", "RPBE single point on a slab in our DFT code, with a search for lower electronic states, 2 runs (96 to 125 atoms): 27 to 37 s each on 16 vCPUs (AMD EPYC).", "searches for saddles and their ends with a learned potential, and not DFT (125 atoms): 13 s on one shared H100.", "rev-vdW-DF2 force constants of an adsorbate by finite differences in our DFT code, 5 runs (125 atoms): 744 to 2,043 s each on 16 vCPUs (AMD EPYC, Intel Xeon)."]}